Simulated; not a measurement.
{"formula": "LaPtCuSn2", "space_group": "P4/nmm", "property": "electric field gradients and quadrupole couplings", "method": {"name": "r²SCAN", "program": "dft", "known_error": "These runs use's own PAW data, which differ from the ground state's."}, "notes": ["The gradients are for atoms at rest. Vzz is the tensor's principal value of largest size. A coupling is the size of eQVzz/h, for the isotope's tabulated quadrupole moment Q (Stone, IAEA, INDC(NDS)-0833, 2021). A site's number counts its element's sites in the structure's order.", "Spin–orbit coupling is left out, which can move the gradients at and beside Pt and Sn. In our tests it moved some heavy elements' by next to nothing, and Bi's in Bi₂Se₃ by over half.", "We haven't compared a gradient at Pt with measurement, so the known error doesn't cover it."], "caution": "Some of these results are doubtful; see the notes after them.", "structure": {"origin_choice": 2, "cell": {"a": 4.522, "c": 10.839}, "sites": [["La", "2c", 0.25, 0.25, 0.2395], ["Pt", "2c", 0.25, 0.25, 0.633], ["Cu", "2a", 0.75, 0.25, 0], ["Sn", "2b", 0.75, 0.25, 0.5], ["Sn", "2c", 0.25, 0.25, 0.8769]], "relaxed_in": "r²SCAN", "starting_structure": "a calculated one from the Open Quantum Materials Database"}, "values": {"sites": {"La": {"Vzz_1e21_V_per_m2": 7.26, "asymmetry": 0.0, "isotope": "139La", "quadrupole_coupling_size_MHz": 36.2, "highest_NQR_line_MHz": 7.75}, "Pt": {"Vzz_1e21_V_per_m2": -4.42, "asymmetry": 0.0, "Vzz_axis": "along c (towards a neighbouring Sn)"}, "Cu": {"Vzz_1e21_V_per_m2": -2.05, "asymmetry": 0.0, "isotope": "63Cu", "quadrupole_coupling_size_MHz": 10.9, "highest_NQR_line_MHz": 5.44}, "Sn1": {"Vzz_1e21_V_per_m2": -11.1, "asymmetry": 0.0}, "Sn2": {"Vzz_1e21_V_per_m2": 2.87, "asymmetry": 0.0}}}, "ground_state": {"method": "r²SCAN", "program": "dft", "energy_above_hull_meV_per_atom": 1, "magnetic_order": "none"}, "notes_on_the_results": {"notes": ["At Pt, a coarser mesh of k-points changes the gradient by 6%.", "By Löwdin's projections in the DFT code, Pt's d orbitals hold 9.06 electrons, and dxy + dx²−y² − (dxz + dyz)/2 − dz² is −0.05, with z along the axis of Vzz. These counts move charge from anions to cations, so they compare only between sites with like neighbours, and to about 0.03 electron. A positive imbalance makes Vzz more positive, but uneven p orbitals, which aren't counted, often outweigh it.", "The gradient at Pt is what is left of large parts that cancel.", "At La, Cu, Sn1 and Sn2, a coarser mesh of k-points may change the gradient by up to a quarter, or by 0.04 × 10²¹ V/m² where it is small."]}, "run_times": {"this_property": ["r²SCAN single point with electric field gradients (10 atoms, 1,800 k-points): 2.8 min on 4 vCPUs (Intel Xeon).", "r²SCAN single point with electric field gradients on a coarser k-mesh as a check (10 atoms, 784 k-points): 2.2 min on 4 vCPUs (Intel Xeon).", "r²SCAN single point (10 atoms, 384 k-points): 45 s on 4 vCPUs (Intel Xeon).", "Together these used 23 vCPU-minutes."]}}